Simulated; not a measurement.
{"formula": "Mg3BN3", "space_group": "P6_3/mmc", "property": "point defect", "of": {"defect": "interstitial Mg"}, "method": {"name": "r²SCAN supercell at one k-point, searched from several starting structures in PBEsol, corrected for its size, and set against HSE06's band edges", "program": "VASP 6.6.1, with our DFT code for the band edges and the permittivity, and pydefect 0.10.1 for the correction", "known_error": "This sort of defect wasn't checked systematically, but donors' levels deeper than 0.1 eV were 0.4 eV from measured ones on average, and anion vacancies' 0.6 eV; formation energies were 0.5 eV off for Schottky and Frenkel pairs, nearly all in halides, and a like calculation of neutral oxygen vacancies was 0.8 eV off."}, "notes": ["Charges from +2 to 0 were calculated, in a supercell of 126 atoms whose images lie 10.6 Å apart. There, at one mean-value k-point, away from Γ, VASP relaxed seven defect structures with PBEsol, and then, with r²SCAN, the best at each charge that the defect held. A relaxation stops, often at its first step in the second functional, once it is predicted to gain under 4 meV more in the first or 8 meV in the second, and that gain is counted. One that runs out of steps may have up to 50 meV left. The size correction (after Kumagai and Oba) uses a static permittivity of 6.3 to 13.6 by axis.", "Only its likeliest places were calculated, so a lower one may have been missed. Only the nearest neighbours are listed, so longer bonds may be left out. HSE06 often makes so wide a gap too narrow, by a few tenths of an eV or, in the widest, by over 2 eV, so levels may lie further from one edge or both than is given, and one just inside the true gap may be missed. The edges' error also passes into the formation energies of charged states, and of those with a shallow or localised carrier.", "The remaining notes are on the crystal's structure and ground state.", "The gap in r²SCAN is typically 20 to 30% too narrow, by our tests."], "caution": "Some of these results are doubtful; see the notes after them.", "values": {"host_band_gap_eV": 2.53, "stable_charges": [2, 1], "further_charges_may_be_stable": true, "transition_levels": [{"charges": "+2/+1", "above_valence_band_eV": null, "below_conduction_band_eV": null}], "formation_energy_with_fermi_level_at_valence_band_top_eV": {"+2": -1.61, "+1": null}, "formation_energy_with_fermi_level_in_mid_gap_eV": 0.93, "growth_for_these_energies": {"favours_the_defect": "most", "chemical_potentials_from_elements_at_0_K_eV": {"Mg": 0.0}, "in_equilibrium_with": ["the phases into which the crystal would decompose, in its place", "elemental Mg"]}, "opposite_growth": {"chemical_potentials_from_elements_at_0_K_eV": {"Mg": -0.85}, "in_equilibrium_with": ["the phases into which the crystal would decompose, in its place", "N₂ gas at 1000 K and 1 bar", "solid BN from the Materials Project"], "adds_to_formation_energy_eV": 0.85}}, "structure": {"cell": {"a": 3.535, "c": 16.006}, "sites": [["Mg", "2b", 0, 0, 0.25], ["Mg", "4f", "1/3", "2/3", 0.1227], ["B", "2a", 0, 0, 0], ["N", "2c", "1/3", "2/3", 0.25], ["N", "4e", 0, 0, 0.0837]], "relaxed_in": "r²SCAN", "starting_structure": "a measured one from the Crystallography Open Database"}, "ground_state": {"method": "r²SCAN", "program": "our DFT code", "energy_above_hull_meV_per_atom": 16, "magnetic_order": "none"}, "notes_on_the_results": {"notes": ["Aligned by the mean electrostatic potential, HSE06's valence-band top lies 0.60 eV below r²SCAN's, and its conduction-band bottom 0.15 eV above r²SCAN's, whose gap is 1.78 eV with the supercell's settings. Unless it is said below, a deep level stays put while those edges move, so its depth changes by that edge's shift.", "The level (+2/+1) isn't settled: at a charge of +1, no state was found that holds its electron, but with a calculated band mass of 0.35 free-electron masses that would be bound too tightly for a hydrogen-like model. It isn't known whether the defect can turn negative.", "At a charge of +2, it has 6 N at 2.11 to 2.56 Å and 6 Mg at 2.51 to 2.54 Å.", "At a charge of 0 it or the atoms near it can rearrange, but the best such structure that was found misses being stable by 0.40 eV where it comes nearest: it has 4 N at 1.98 to 2.16 Å and 3 B at 2.26 to 2.38 Å.", "These energies put the crystal 16 meV per atom above its competing phases of other formulas, which is within the functional's error, so it is taken as level with them, which narrows the chemical potentials' range or fixes them.", "These further numbers aren't settled. By r²SCAN's own states, at +2, +1 and 0, the metastable (+1/0) lies 0.62 eV below the conduction-band bottom, and (+2/+1) lies 0.69 eV inside the conduction band.", "Whether a charge more negative than +1 is stable isn't known, since that turns on an energy that this method can't give.", "These numbers aren't settled, and are only for information. With the Fermi level at the valence-band top, the formation energy came out at 0.68 eV or less at a charge of +1 and 3.14 eV or less at 0. A bound isn't a run's energy, but that of the next charge with a weakly bound carrier added.", "N₂ is taken as no richer than at 1000 K and 1 bar, and all else is at 0 K. With the Fermi level less than 0.80 eV above the valence-band top its energy is below zero, so it would form until it had pushed the Fermi level back.", "The remaining notes are on the crystal's structure and ground state.", "Only estimates put some other structures of this formula higher, so one may still be lower. They rest partly on a stored DFT result in our DFT code's r²SCAN+rVV10, shifted by a fit to the scale of our DFT code's r²SCAN, and partly on a structure that a learned potential relaxed, and DFT didn't."]}, "run_times": {"this_property": ["Our DFT code, r²SCAN single point (14 atoms, 98 k-points): 6 s on 4 vCPUs (AMD EPYC).", "Our DFT code, HSE06 single point (14 atoms, 98 k-points): 17 s on 16 vCPUs (AMD EPYC).", "Our DFT code, r²SCAN single point with band energies (14 atoms, 128 k-points, bands at 4 k-points): 8 s on 4 vCPUs (AMD EPYC).", "Our DFT code, r²SCAN DFPT Γ-point phonons, permittivity and Born charges with their ground state (14 atoms, 128 k-points, further k-points of its own for the field's response): 18 s on 16 vCPUs (AMD EPYC).", "pydefect, finite-size charge corrections, 7 runs: 2 to 4 s each on 4 vCPUs (AMD EPYC), summing to 23 s.", "Its runs, timed or not, include those on the perfect crystal, and any on an element, but not those behind its hull of competing phases."]}}